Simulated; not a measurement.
{"formula": "Sr2PdGa5", "space_group": "Cmcm", "property": "plasma frequency and Fermi velocity", "method": {"name": "r²SCAN", "program": "The DFT code and BoltzTraP2 26.3.1", "known_error": "In our tests on 28 metals, its plasma frequencies missed the measured ones by 13% in the median and were mostly too high, most of all in the magnets Fe and FeSn, at 1.7 and 2.6 times the measured."}, "notes": ["BoltzTraP2 interpolated the bands from 5280 irreducible k-points. The sums over the Fermi surface are at 300 K, without spin–orbit coupling. The plasma frequency is Drude's, unscreened. All electrons are taken to have one mean free path λ, which isn't calculated. Correlations that make electrons heavier are left out."], "values": {"plasma_frequency_eV": 2.98, "rms_fermi_velocity_1e5_m_per_s": 5.5, "resistivity_times_mean_free_path_1e-16_ohm_m2": 32.5, "lowest_plasma_frequency_eV": 2.09, "highest_plasma_frequency_eV": 3.76, "resistivity_times_mean_free_path_along_best_axis_1e-16_ohm_m2": 21.2, "resistivity_times_mean_free_path_along_worst_axis_1e-16_ohm_m2": 58.3}, "structure": {"cell": {"a": 4.396, "b": 17.127, "c": 9.246}, "sites": [["Sr", "4a", 0, 0, 0], ["Sr", "4c", 0, 0.1998, 0.25], ["Pd", "4c", 0, 0.5593, 0.25], ["Ga", "4c", 0, 0.412, 0.25], ["Ga", "8f", 0, 0.1869, 0.6092], ["Ga", "8f", 0, 0.3543, 0.5213]], "relaxed_in": "r²SCAN", "starting_structure": "a calculated one from the Alexandria database"}, "ground_state": {"method": "r²SCAN", "program": "dft", "energy_above_hull_meV_per_atom": 84, "magnetic_order": "none"}, "notes_on_the_results": {"notes": ["The plasma frequency is 3.76 eV along a, 2.84 along c and 2.09 along b, with a root mean square of 2.98. On their own k-mesh, these sums have 0.24 states per eV and atom at the Fermi level.", "The resistivity times λ is 21.2 × 10⁻¹⁶ Ω m² along a, 35.9 along c and 58.3 along b, with a harmonic mean of 32.5."]}, "run_times": {"this_property": ["r²SCAN single point with band energies, 15 runs (16 atoms, 144 k-points): from 15 s (bands at 120 k-points) to 2.6 min (bands at 1,320 k-points) on 16 vCPUs, summing to 16 min.", "BoltzTraP2, band interpolation and Boltzmann transport, 5 runs (16 atoms): from 4 s (7 bands, 64 irreducible k-points) to 25 s (8 bands, 1,938 irreducible k-points) on 4 vCPUs (AMD EPYC), summing to 44 s.", "BoltzTraP2, band interpolation and Boltzmann transport (16 atoms, 8 bands, 5,280 irreducible k-points): 99 s on 32 vCPUs (AMD EPYC).", "Together these used 5.1 vCPU-hours."]}}